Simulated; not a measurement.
{"formula": "ScTaFeRu", "space_group": "P4mm", "property": "orbital make-up of the electronic states", "method": {"name": "r²SCAN, with Löwdin's projections of the states", "program": "our DFT code", "known_error": "In our tests on 61 crystals, our DFT code and VASP agreed within 0.05 eV on a centre and 1 point on a share nine times in ten, but another choice of orbitals often changes a share by 10 to 60% of itself, and typically moves a centre by 0.1 eV, or by 0.3 for an early metal's d and 0.7 for a metal's p."}, "notes": ["Our DFT code projects the states on free atoms' orbitals, made orthogonal by Löwdin's method, and our own script averages over energy, so counts and shares are approximate.", "A shell's centre is the mean energy of the middle 80% of its filled states, over all its element's atoms, and its marks are the means around their 10% and 90% points. Its count includes its share of the bonds, so a formally empty shell has one too.", "Energies are from the Fermi level, and states are counted down to −12 eV, or −17 for Sc 3d and Ta 5d. A shell may have gaps between its marks, so its centre is a mean and needn't be a level. Weight in a distant band can pull a mark far out, and the centre too.", "Densities of states are of both spins, and are converged to about 5%, except beside narrow peaks and in dips. Those at the Fermi level are averaged over about 0.1 eV, so beside a steep edge they take in its tail.", "The rest of the states lies in shells that aren't named, such as most elements' outer s, or in no orbital, as between the atoms. Most metals' empty p shells aren't projected on, so their neighbours' counts and shares take in part of that weight.", "The d shell of Sc is wide enough to take in part of the neighbours' states, so its weight in the filled states and at the Fermi level can be too high.", "These states are calculated without spin–orbit coupling, which would split Ta 5d.", "The remaining notes are on the crystal's structure and ground state.", "r²SCAN puts the magnetic metals Cr, Fe and Co too low in energy beside many of their compounds, so one that has been made can seem unstable, most of all where that element is among its competing phases.", "r²SCAN can give a metal moments that are too large, or that the real one lacks, and can choose the wrong order."], "caution": "The crystal's structure or ground state is in some doubt; see the notes after the results.", "structure": {"cell": {"a": 3.127, "c": 6.299}, "sites": [["Sc", "1a", 0, 0, 0], ["Ta", "1a", 0, 0, 0.4865], ["Fe", "1b", 0.5, 0.5, 0.2655], ["Ru", "1b", 0.5, 0.5, 0.732]], "relaxed_in": "r²SCAN", "starting_structure": "a calculated one from the Alexandria database"}, "values": {"filled_shells": {"Sc 3d": {"electrons_per_atom": 1.9, "centre_eV": -2.04, "lower_mark_eV": -4.0, "upper_mark_eV": -0.7}, "Ta 5d": {"electrons_per_atom": 3.9, "centre_eV": -3.05, "lower_mark_eV": -4.7, "upper_mark_eV": -1.2}, "Fe 3d": {"electrons_per_atom": 6.9, "centre_eV": -1.71, "lower_mark_eV": -3.3, "upper_mark_eV": -0.7}, "Ru 4d": {"electrons_per_atom": 7.4, "centre_eV": -2.74, "lower_mark_eV": -4.4, "upper_mark_eV": -1.2}}, "states_at_the_fermi_level_per_eV_per_atom": 0.3, "mean_states_per_eV_per_atom_in_ranges_from_the_fermi_level": {"−1.5 to 0 eV": 1.04, "−0.3 to 0 eV": 0.29, "0 to 0.3 eV": 0.33, "0 to 1.5 eV": 0.63}, "shares_at_the_fermi_level_percent": {"Fe 3d": 22, "Ta 5d": 20, "Sc 3d": 20, "Ru 4d": 11, "the rest": 26}, "states_at_the_fermi_level_per_eV_per_atom_of_its_element": {"Sc 3d": 0.24, "Ta 5d": 0.25, "Fe 3d": 0.27, "Ru 4d": 0.13}}, "ground_state": {"method": "r²SCAN", "program": "our DFT code", "energy_above_hull_meV_per_atom": 58, "magnetic_order": "antiferromagnetic", "kind_of_order_is_decided_in_this_method": false}, "notes_on_the_results": {"notes": ["Within 1.5 eV of the Fermi level the density of states, per eV and atom and averaged over about 0.1 eV, is highest (1.78) at −1.25 eV. Within 1.5 eV of the Fermi level it is lowest (0.28) at −0.15 eV.", "The remaining notes are on the crystal's structure and ground state.", "The magnetic order is undecided, since the lowest states are too close to rank with confidence."]}, "run_times": {"this_property": ["Our DFT code, r²SCAN single point with density of states (8 atoms, 363 k-points, 2,646-point k-mesh for the density of states, spin-polarised): 38 s on 16 vCPUs (AMD EPYC)."]}}